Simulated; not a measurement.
{"formula": "Mg3Si4O10(O2)", "space_group": "Cc", "property": "band gap under pressure", "method": {"name": "r²SCAN+rVV10, from cells of slightly less and more volume with the shape and atoms relaxed, at 0 K", "program": "dft", "known_error": "In our tests of r²SCAN on nine mostly stiff crystals without moments, the gap's dE/d ln V was on average 1.0 eV from the measured one and its dE/dP 7 meV per GPa, though a soft crystal's error per GPa can be many times that."}, "notes": ["Its molecules, chains or layers are only weakly bound to one another, so the modulus, and any slope per GPa, is rough.", "The remaining notes are on the crystal's structure and ground state.", "The gap in r²SCAN+rVV10 is typically 20 to 30% too narrow, by our tests."], "caution": "Some of these results are doubtful; see the notes after them.", "values": {"gap_slope_with_pressure_meV_per_GPa": -5.7, "gap_slope_with_log_volume_eV": 0.27, "least_direct_gap_slope_with_log_volume_eV": 0.27, "hydrostatic_bulk_modulus_GPa": 46.6}, "structure": {"cell": {"a": 5.391, "b": 9.093, "c": 18.757, "beta": 96.66}, "sites": [["Mg", "4a", 0, 0.0072, 0], ["Mg", "4a", 0.0324, 0.3366, 0.4999], ["Mg", "4a", 0.0645, 0.3197, 0.9993], ["Si", "4a", 0.2662, 0.4951, 0.6488], ["Si", "4a", 0.2667, 0.1689, 0.1485], ["Si", "4a", 0.2973, 0.3421, 0.3508], ["Si", "4a", 0.2989, 0.3219, 0.8509], ["O", "4a", 0.029, 0.2681, 0.3228], ["O", "4a", 0.0308, 0.2465, 0.8239], ["O", "4a", 0.2314, 0.4937, 0.5611], ["O", "4a", 0.2348, 0.1715, 0.061], ["O", "4a", 0.2647, 0.3371, 0.1776], ["O", "4a", 0.2527, 0.1322, 0.5338], ["O", "4a", 0.3124, 0.0405, 0.4657], ["O", "4a", 0.2999, 0.4896, 0.8219], ["O", "4a", 0.3286, 0.3446, 0.4383], ["O", "4a", 0.3342, 0.3207, 0.9386], ["O", "4a", 0.5341, 0.4194, 0.6762], ["O", "4a", 0.5352, 0.0952, 0.1762]], "relaxed_in": "r²SCAN+rVV10", "starting_structure": "a calculated one from the Alexandria database"}, "ground_state": {"method": "r²SCAN+rVV10", "program": "dft", "energy_above_hull_meV_per_atom": 118, "band_gap_eV": 3.77, "magnetic_order": "none"}, "notes_on_the_results": {"notes": ["With 2% less and more volume (steps of 0.02 in ln V), and the shape and atoms relaxed, the pressure changes by +1.06 and −0.81 GPa, which is a bulk modulus of 46.6 GPa. Each 1% of volume changes a by 0.10%, b by 0.12% and c by 0.69%, and the angles too.", "The r²SCAN+rVV10 gap changes by −6 meV when squeezed and by +5 meV when stretched, so dE/d ln V is 0.27 eV and dE/dP is −5.7 meV per GPa.", "The gap stays direct, so the least direct gap has nearly the same slope.", "A slope of under 1 eV in the volume is within the method's error, so even its sign is unsure.", "The remaining notes are on the crystal's structure and ground state.", "Another structure of this formula, one from the Materials Project in space group P-1, lies 7 meV per atom below the crystal."]}, "run_times": {"this_property": ["r²SCAN+rVV10 relaxation in a fixed cell, 9 runs (38 atoms, 98 k-points): from 27 s (1 step) to 67 s (5 steps) on 16 vCPUs (AMD EPYC), summing to 8.5 min.", "r²SCAN+rVV10 single point with band energies, 3 runs (38 atoms, 24 k-points, bands at 31 k-points): 17 to 19 s each on 16 vCPUs (AMD EPYC), summing to 54 s.", "Together these used 2.5 vCPU-hours."]}}